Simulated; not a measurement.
{"formula": "Cu3Al", "space_group": "Immm", "property": "optical response and colour of a metal", "method": {"name": "r²SCAN", "program": "dft", "known_error": "In our tests on 21 metals, its reflectance near 633 nm missed the measured one by 4 percentage points in the median, but by 19 to 28 in copper, TiN and AuAl₂, and in an earlier test by 38 in VN."}, "notes": ["The spectrum is that of independent particles, without local fields or spin–orbit coupling. The free electrons' damping isn't calculated, but taken as 0.1 eV. The transitions between bands are smeared by 0.1 eV, and their lifetimes, which would smooth peaks and dips, are left out.", "A reflectance is a flat surface's at normal incidence, and the colour is that of its mirror reflection in daylight. They and ε are means over polarisations. The film is free-standing and has that mean ε, and the sunlight is AM1.5G. The sphere is far smaller than the wavelength, and a value for a range is a mean over photon energy. The dip is the lowest clear local minimum from 390 to 750 nm, and its place is only rough.", "r²SCAN puts the filled d bands of Cu too high, so any transitions from them begin too low, in a true metal by some tenths of an eV.", "The lowest plasmon is taken as the first energy at which ε₁ rises through zero with an ε₂ under 2, or under 5 if that zero is sharp. The strongest peak of energy loss can lie far higher. Over 8 eV ε₁ often grazes zero, so the plasmon can be many eV wide, and another zero could have counted. Its energy hasn't been tested against measurement."], "values": {"unscreened_plasma_energy_of_free_electrons_eV": 8.62, "least_unscreened_plasma_energy_over_polarisations_eV": 8.16, "polarisation_of_plasmon_and_onset": "none, as they are those of the mean ε", "lowest_plasmon_eV": 17.91, "interband_onset_eV": null, "reflectance_percent": {"450 nm": 51, "550 nm": 36, "633 nm": 87, "650 nm": 89}, "permittivity_at_633_nm": {"ε1": -11, "ε2": 3.0}, "dip_in_reflectance": {"wavelength_nm": 540, "reflectance_percent": 36}, "interband_ε2": {"0.5 eV": 32, "0.75 eV": 14, "1 eV": 18, "1.25 eV": 8.5, "1.5 eV": 4.7, "2 eV": 2.0, "3 eV": 13, "5 eV": 7.2}, "plasmonic_quality_−ε1/ε2_at_633_nm": 3.8, "colour_CIELAB": {"L*": 78, "a*": 29, "b*": 3, "C*": 29}, "sunlight_absorbed_by_an_opaque_piece_percent": 22, "daylight_through_a_10_nm_film_percent": 53, "width_of_hyperbolic_range_eV": 0.0, "absorption_of_a_small_sphere_in_water_um2_per_um3": {"400 to 700 nm": 23, "700 to 1350 nm": 1.2}, "mean_interband_ε2_from_800_to_2500_nm": 14}, "structure": {"cell": {"a": 3.586, "b": 3.634, "c": 7.397}, "sites": [["Cu", "2a", 0, 0, 0], ["Cu", "4j", 0.5, 0, 0.2498], ["Al", "2c", 0.5, 0.5, 0]], "relaxed_in": "r²SCAN", "starting_structure": "a calculated one from the Alexandria database"}, "ground_state": {"method": "r²SCAN", "program": "dft", "energy_above_hull_meV_per_atom": 2, "magnetic_order": "none"}, "notes_on_the_results": {"notes": ["The free electrons' plasma energy is 8.62 eV (8.9 along a, 8.8 along b and 8.2 along c). The mean ε₁ first rises through zero at 2.29 eV, but with an ε₂ of 6.9 that is too damped to count as a plasmon. The lowest zero that is sharp, or has little loss, is the plasmon at 17.91 eV.", "Up to 8 eV, the mean ε₂ of the transitions between bands has local peaks of 13 at 2.8 eV and 7.3 at 5.1 eV. It is already over 1 at 0.3 eV, the lowest energy that is looked at, so no onset is given. A clear window, in which it stays under 1 just above the plasmon, is looked for only where the plasmon lies under 5 eV.", "At 633 nm, depending on the polarisation, it reflects 88% along a, 88% along b and 85% along c, a contrast of 3 points.", "Between 0.5 and 5 eV, a small sphere of it in water absorbs with its most prominent peak at 2.15 eV, where its cross-section for each volume is 63 μm² per μm³ and ε is −3.7 + 3.3i for the polarisation that absorbs most. The sphere's plasmon needs ε₁ near −3.5 and a small ε₂.", "From 4.71 eV to 4.99 eV, ε₁ is negative for one polarisation and positive for another. But to count as hyperbolic it has to be larger in size than ε₂ in both, and no such range is 0.05 eV wide. Within that stretch it comes nearest at 4.88 eV, where ε is −0.83 + 5.9i along a, −0.09 + 6.6i along b and 0.39 + 6.9i along c.", "The remaining notes are on the crystal's structure and ground state.", "The crystal's structure is within 0.1 Å of space group I4/mmm.", "The crystal's relaxation began in space group Imm2 with 4 atoms in the primitive cell, and ended within 0.03 Å of the higher symmetry of space group Immm."]}, "run_times": {"this_property": ["r²SCAN single point with independent-particle optics (4 atoms, 1,152 k-points, 17 empty bands): 11 min on 4 vCPUs (AMD EPYC)."]}}